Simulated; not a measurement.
{"formula": "La2YScBi4", "space_group": "P2/m", "property": "plasma frequency and Fermi velocity", "method": {"name": "r²SCAN+rVV10", "program": "The DFT code and BoltzTraP2 26.3.1", "known_error": "In our tests on 28 metals, its plasma frequencies missed the measured ones by 13% in the median and were mostly too high, most of all in the magnets Fe and FeSn, at 1.7 and 2.6 times the measured."}, "notes": ["The sums over the Fermi surface are at 300 K, without spin–orbit coupling. The plasma frequency is Drude's, unscreened. All electrons are taken to have one mean free path λ, which isn't calculated. Correlations that make electrons heavier are left out."], "caution": "Some of these results are doubtful; see the notes after them.", "structure": {"cell": {"a": 7.799, "b": 4.526, "c": 7.838, "beta": 109.6}, "sites": [["La", "1a", 0, 0, 0], ["La", "1f", 0, 0.5, 0.5], ["Y", "1e", 0.5, 0.5, 0], ["Sc", "1g", 0.5, 0, 0.5], ["Bi", "2m", 0.2676, 0, 0.7496], ["Bi", "2n", 0.2724, 0.5, 0.2637]], "relaxed_in": "r²SCAN+rVV10", "starting_structure": "a calculated one from the Alexandria database"}, "values": {"plasma_frequency_eV": 1.62, "rms_fermi_velocity_1e5_m_per_s": 5.24, "resistivity_times_mean_free_path_1e-16_ohm_m2": 102, "lowest_plasma_frequency_eV": 1.55, "highest_plasma_frequency_eV": 1.75, "resistivity_times_mean_free_path_along_best_axis_1e-16_ohm_m2": 89.2, "resistivity_times_mean_free_path_along_worst_axis_1e-16_ohm_m2": 110}, "ground_state": {"method": "r²SCAN+rVV10", "program": "dft", "energy_above_hull_meV_per_atom": 25, "magnetic_order": "none"}, "notes_on_the_results": {"notes": ["The plasma frequency is 1.75 eV at 3° from [10−1], 1.56 at 2° from [101] and 1.55 along b, with a root mean square of 1.62. On their own k-mesh, these sums have 0.12 states per eV and atom at the Fermi level.", "The resistivity times λ is 89.2 × 10⁻¹⁶ Ω m² at 3° from [10−1], 109 at 3° from [101] and 110 along b, with a harmonic mean of 102.", "These figures aren't quite converged: between the two densest k-meshes that were used, the lowest, the middle and the highest plasma frequency differ by 0.08, 0.07 and 0.00 eV, and their root mean square by 3%.", "A check of the slopes at some points suggests that the interpolation makes the plasma frequency about 4% too low.", "The remaining notes are on the crystal's structure and ground state.", "Spin–orbit coupling takes the ground state's density of states at the Fermi level from 0.12 to 0.16 per eV per atom."]}, "run_times": {"this_property": ["r²SCAN+rVV10 single point with band energies, 17 runs (8 atoms, 168 k-points): from 10 s (bands at 78 k-points) to 68 s (bands at 2,105 k-points) on 16 vCPUs (AMD EPYC), summing to 11 min.", "BoltzTraP2, band interpolation and Boltzmann transport, 4 runs (8 atoms, 5 bands): from 3 s (78 irreducible k-points) to 12 s (1,664 irreducible k-points) on 4 vCPUs (AMD EPYC), summing to 22 s.", "BoltzTraP2, band interpolation and Boltzmann transport, 2 runs (8 atoms, 5 bands): 57 s (4,641 irreducible k-points) and 8.6 min (12,630 irreducible k-points) on 32 vCPUs.", "Together these used 8.1 vCPU-hours."]}}